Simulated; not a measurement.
{"formula": "TlGaSe2", "space_group": "C2/c", "property": "relaxed structure and ground state", "method": {"name": "PBEsol", "program": "dft", "in_general": "The crystal is relaxed with density functional theory in a plane-wave PAW code, using PBEsol, a GGA functional, with spin. DFT starts from a learned potential's guess (PET-MAD or PET-OMat) where that lies near the starting structure, and from the starting structure too where the guess goes far. A few collinear magnetic orders are tried wherever a moment survives, and the relaxation keeps the starting symmetry unless such an order lowers it. All this is at 0 K, for perfectly ordered crystals, without zero-point energy, spin–orbit coupling, a Hubbard U or long-range dispersion forces.", "caveats": ["Spin–orbit coupling, which is left out, may narrow this gap. In our tests on 202 insulators with thallium, pooled over methods from PBE and r²SCAN to hybrids and G₀W₀, it took 0.15 eV off the gap in the median, and up to 1.0."]}, "structure": {"cell": {"a": 10.746, "b": 10.73, "c": 15.526, "beta": 100.42}, "sites": [["Tl", "8f", 0.0573, 0.2147, 0.3939], ["Tl", "8f", 0.2326, 0.4268, 0.1188], ["Ga", "8f", 0.0997, 0.1837, 0.6628], ["Ga", "8f", 0.1475, 0.4322, 0.8396], ["Se", "4e", 0, 0.4322, 0.25], ["Se", "4e", 0, 0.9599, 0.25], ["Se", "8f", 0.0596, 0.2963, 0.936], ["Se", "8f", 0.2116, 0.0699, 0.5657], ["Se", "8f", 0.2376, 0.1911, 0.2494]], "relaxed_in": "PBEsol", "starting_structure": "a measured one from the Crystallography Open Database", "before_relaxation": {"space_group": "C2/c", "cell": {"a": 10.779, "b": 10.776, "c": 15.663, "beta": 99.99}, "sites": [["Tl", "8f", 0.0353, 0.1891, 0.386], ["Tl", "8f", 0.2156, 0.4377, 0.1136], ["Ga", "8f", 0.1, 0.191, 0.662], ["Ga", "8f", 0.145, 0.438, 0.839], ["Se", "4e", 0, 0.426, 0.25], ["Se", "4e", 0, 0.946, 0.25], ["Se", "8f", 0.048, 0.312, 0.938], ["Se", "8f", 0.207, 0.062, 0.571], ["Se", "8f", 0.238, 0.19, 0.248]]}}, "values": {"volume_Å3_per_atom": 27.51, "density_g_per_cm3": 6.52, "formation_energy_eV_per_atom": -0.531, "band_gap_eV": 1.13, "least_direct_gap_eV": 1.14, "magnetic_order": "none"}, "measured": ["Measured at an unlisted temperature: a = 10.779 Å, b = 10.776 Å, c = 15.663 Å and β = 99.99° (Johnsen et al., Chemistry of Materials, 2011; COD 4000782). The relaxed volume is 1.7% smaller. In the measured cell, the relaxed fractional coordinates put the farthest atom 0.37 Å from its measured place."], "notes_on_the_results": {"notes": ["Relaxed TlGaSe₂: space group C2/c, 32 atoms in the primitive cell, 27.51 Å³ per atom, 6.52 g/cm³", "Neighbours: Tl1 has 7 Se at 3.21 to 3.54 Å. Tl2 has 7 Se at 3.23 to 3.50 Å. Ga1 and Ga2 have 4 Se at 2.40 to 2.42 Å [GaSe₄ tetrahedron, angles 103 to 116°]. Se1, Se2 and Se5 have 2 Ga at 2.40 to 2.42 Å (101 to 105° apart) and 4 Tl at 3.21 to 3.54 Å. Se3 and Se4 have 2 Ga at 2.40 to 2.42 Å (103 to 105° apart) and 3 Tl at 3.24 to 3.48 Å. The shortest Tl–Ga distance is 3.73 Å, Ga–Ga 3.75 Å and Tl–Tl 3.83 Å.", "DFT ends in this structure both from the starting structure and from a learned potential's guess.", "Formation energy: −0.531 eV per atom, from hcp Tl (space group P6_3/mmc), α-Ga (space group Cmce) and trigonal Se (space group P3_121).", "Magnetism: no moments survive from a start with parallel spins.", "Band gap (PBEsol): 1.13 eV, indirect, from Γ to a point near k = (0, 0.22, 0). At their nearest, the two edges' k-points lie 0.13 Å⁻¹ apart. The least direct gap is 1.14 eV, at Γ. Spin–orbit coupling, which is left out, may narrow this gap. In our tests on 202 insulators with thallium, pooled over methods from PBE and r²SCAN to hybrids and G₀W₀, it took 0.15 eV off the gap in the median, and up to 1.0. Here k is in the reciprocal axes of the conventional cell."]}, "run_times": {"this_calculation": ["The learned potential PET-MAD, first guess at the structure, which DFT may not use (32 atoms): 17 s on 4 vCPUs (Intel Xeon).", "PBEsol single point, 2 runs (32 atoms, 16 k-points, spin-polarised): 26 to 59 s each on 16 vCPUs.", "PBEsol relaxation, 3 runs (32 atoms): from 12 s (9 k-points, 8 steps) to 23 s (16 k-points, 9 steps) on 16 vCPUs (AMD EPYC), summing to 57 s.", "PBEsol single point with band energies, 2 runs (32 atoms, 16 k-points): 18 s (bands at 14 k-points) and 42 s (bands at 51 k-points) on 16 vCPUs (AMD EPYC).", "Together these used 55 vCPU-minutes."]}}